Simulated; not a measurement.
{"formula": "Ba4MgSi2N6", "space_group": "Fddd", "property": "large polarons", "method": {"name": "r²SCAN, by Fröhlich's model and Feynman's solution of it, from the band masses, the Born charges and the vibrations at Γ", "program": "dft", "known_error": "In our tests on six simple semiconductors and halides, the electrons' coupling lay within 20% of the value that follows from measurements in five (listed by Devreese, arXiv:cond-mat/0004497) and was half of it in CuCl (whose measured phonon we took from memory), and holes, edges of d or f bands and compounds of Pb, Bi or Po weren't tested."}, "notes": ["Masses are in electron masses, at the polar phonons' energy from each band edge, and α is the Fröhlich coupling. The model leaves out short-range forces, which can trap a carrier whatever its α.", "Here k is in the reciprocal vectors of the cell that is given.", "The remaining notes are on the crystal's structure and ground state.", "The gap in r²SCAN is typically 20 to 30% too narrow, by our tests."], "values": {"electron_frohlich_coupling": 2.54, "electron_polaron_binding_meV": 110, "electron_polaron_mass_m_e": 1.5, "hole_frohlich_coupling": null, "hole_polaron_binding_meV": null, "hole_polaron_mass_m_e": null, "mean_longitudinal_polar_phonon_meV": 42}, "structure": {"origin_choice": 2, "cell": {"a": 7.89, "b": 11.363, "c": 20.414}, "sites": [["Ba", "16g", 0.125, 0.125, 0.2938], ["Ba", "16g", 0.125, 0.125, 0.4749], ["Mg", "8a", 0.125, 0.125, 0.125], ["Si", "16e", 0.4671, 0.125, 0.125], ["N", "16f", 0.125, 0.5099, 0.125], ["N", "32h", 0.0855, 0.3705, 0.4431]], "relaxed_in": "r²SCAN", "starting_structure": "a calculated one from the Materials Project"}, "ground_state": {"method": "r²SCAN", "program": "dft", "energy_above_hull_meV_per_atom": 0, "magnetic_order": "none"}, "notes_on_the_results": {"notes": ["ε∞ is 5.43 and ε₀ is 21.8, and 1/ε∞ − 1/ε₀, as a mean over directions, is 0.138. The longitudinal polar modes that screen most lie between 24 and 106 meV. One mean stands for them only roughly.", "Electrons, at a point near k = (0.78, 0, 0): the conductivity mass is 0.84, and α uses ⟨√m⟩² = 0.92. Summed over the polar modes, α is 2.54, and with a mean phonon of 42 meV the length √(ħ/2mω) is 9.9 Å. The polaron is bound by 110 meV, and its mass is 1.5. With the band's anisotropy, the coupling adds to the polaron's mass, to first order, as α = 2.81 would in a round band. By direction and band, the masses run from about 0.54 to 2.1 or more, so one mass stands for them only roughly.", "Holes, at a point near k = (0.48, 0, 0.44): the conductivity mass is 2.0, and α uses ⟨√m⟩² = 1.9. Summed over the polar modes, α is 3.56, and with a mean phonon of 42 meV the length √(ħ/2mω) is 7.0 Å. The polaron is bound by 158 meV, and its mass is 4.9. By direction and band, the masses run from about 1.2 to 9.5 or more, so one mass stands for them only roughly. None of these numbers for the holes counts as a value, since in some directions their band turns back short of the energy at which its mass is fitted, so that the fitted masses jump from one direction to the next.", "Each band within 0.12 eV of an edge is calculated out to 0.4 Å⁻¹ from it, and interpolated smoothly between the calculated directions. The conductivity mass is from the carriers' mean squared speed in those bands, by Boltzmann's weights. Their kT is set to two fifths of the phonons' energy, so that a parabolic band's current would be carried at that energy.", "For the coupling and the range of masses, a band is taken as a parabola in each direction, which understates α and the polaron's mass where it flattens further out. Where it doesn't reach the phonons' energy, the parabola is fitted where it comes nearest to that, and is rough. In the coupling, a split-off band counts by its Boltzmann factor at 300 K, or is left out if it's over 0.04 eV away and flat in some direction. A polaron's mass is the conductivity mass times the factor that Feynman's whole solution gives for the ellipsoid that best fits its band."]}, "run_times": {"this_property": ["r²SCAN DFPT Γ-point phonons, permittivity and Born charges with their ground state (26 atoms, 45 k-points, further k-points of its own for the field's response): 74 s on 16 vCPUs (AMD EPYC).", "r²SCAN single point with band energies, 2 runs (26 atoms, 24 k-points): 21 s (bands at 99 k-points) and 28 s (bands at 197 k-points) on 16 vCPUs (AMD EPYC).", "r²SCAN single point with band energies, 2 runs (26 atoms, 24 k-points, bands at 1 k-point): 16 to 19 s each on 4 vCPUs (AMD EPYC).", "Together these used 35 vCPU-minutes."]}}